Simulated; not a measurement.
{"material": "amorphous Ta₀.₇Zn₀.₃O₁.₄₉N₀.₃₇ on GaN", "family": "amorphous insulators on GaN and silicon carbide", "design": {"channel": "GaN", "host": "Ta", "guest": "Zn", "share": 0.3, "nitrogen": 0.2}, "what": "one periodic stack of amorphous Ta₀.₇Zn₀.₃O₁.₄₉N₀.₃₇ and GaN(0001), with two interfaces", "formula": "Ga120Ta28Zn12H18N136O67", "method": "Quenched from the melt with the learned potential PET-MAD, and partly relaxed in r²SCAN with the channel's inner planes held. The barriers use this stack's line-up, HSE06 edges for the channel, and dielectric-dependent PBE0 edges for the vibrating glass. The channel is two mirrored halves, whose backs are capped with hydrogen and face each other across a gap.", "check_against_measurements": {"summary": "Barriers for holes were compared with 18 photoemission values from three groups, mostly of simple oxides on GaN. A change of insulator within one group's values was 0.63 eV off, against 1.03 eV for predicting no change, but among the metal oxides alone it was hardly better than predicting no change. Barriers for electrons failed the same check (1.6 eV off, no better than no change), and oxynitrides, the interface's own dipole and the other properties are unchecked.", "properties": {"barrier for holes": {"bar": "missed, with an error in a change of 0.63 eV, where 0.5 was allowed and predicting no change gives 1.03", "least_change_taken_as_resolved": "0.65 eV"}}, "failed": {"barrier for electrons": "an error in a change of 1.63 eV, against a bar of 0.50 and 1.60 for predicting no change"}}, "known_limit": "Against 12 measured cases on GaN and SiC, ten of this method's conduction edges were within about 0.8 eV, as often high as low. MgO's was about 3 eV too low, and that of an oxide of Al and Ti 1.5 eV too high. So a change in the barrier for electrons between insulators was no better than predicting none.", "caveats": ["By our own rule, a cell is partly crystallised if its cations' strongest Bragg peak is over half a perfect crystal's. Glassy ones have 0.15 to 0.4 of it, and some lie between.", "The hybrid's gaps of these glasses can miss those of real films by about 2 eV either way. Silica's is 9.9 eV against a measured 8.9 (Afanas'ev and Stesmans, 2000), and MgO's barriers on GaN are 2.3 eV for holes and 0.1 for electrons, against a measured 1.2 and 2.8 (Supardan and colleagues, 2019)."], "against_photoemission": "This very pair wasn't compared. In the check's Ta₂O₅ on GaN, the insulator's conduction edge over the channel's valence edge is 0.78 eV above one group's measured value, and the barrier for holes is 0.44 eV above one group's measured value. Nitrogen moves the valence edge, and this design may miss by another amount.", "quench_ps": 13.8, "partly_crystallised": false, "strongest_bragg_peak_of_the_cations": 0.266, "barriers_ev": {"electrons": 1.352, "holes": -0.177}, "r2scan_gap_at_one_k_point_ev": 1.35, "largest_force_left_ev_angstrom": 0.191, "structure_from_learned_potential": {"lattice_angstrom": [[9.567, 5.524, 0.0], [-9.567, 5.524, 0.0], [0.0, 0.0, 46.731]], "sites_fractional": [["Ga", 0.9977, 0.4905, 0.6009], ["Ga", 0.1716, 0.8358, 0.6022], ["Ga", 0.0036, 0.994, 0.602], ["Ga", 0.1658, 0.3297, 0.6011], ["Ga", 0.3328, 0.6644, 0.6008], ["Ga", 0.3321, 0.1673, 0.5973], ["Ga", 0.5022, 0.4996, 0.601], ["Ga", 0.6697, 0.8312, 0.5992], ["Ga", 0.4999, 0.9984, 0.5999], ["Ga", 0.6613, 0.3305, 0.5985], ["Ga", 0.8368, 0.6587, 0.6013], ["Ga", 0.8274, 0.1647, 0.5986], ["N", 0.1651, 0.665, 0.5883], ["N", 0.3339, 0.9983, 0.5864], ["N", 0.1601, 0.1629, 0.586], ["N", 0.3333, 0.4982, 0.588], ["N", 0.5012, 0.831, 0.5874], ["N", 0.4968, 0.3347, 0.5851], ["N", 0.6707, 0.6646, 0.5871], ["N", 0.8376, 0.9999, 0.5876], ["N", 0.6619, 0.1635, 0.5855], ["N", 0.8333, 0.4919, 0.586], ["N", 0.0024, 0.8287, 0.5877], ["N", 0.0001, 0.3279, 0.5862], ["Ga", 0.166, 0.6666, 0.5456], ["Ga", 0.3331, 0.9991, 0.5446], ["Ga", 0.1647, 0.1662, 0.5446], ["Ga", 0.3334, 0.4995, 0.5454], ["Ga", 0.5002, 0.8331, 0.5449], ["Ga", 0.4998, 0.3341, 0.544], ["Ga", 0.6673, 0.6658, 0.5451], ["Ga", 0.835, 0.0004, 0.5451], ["Ga", 0.6659, 0.1664, 0.5441], ["Ga", 0.8337, 0.4991, 0.5447], ["Ga", 0.0005, 0.8327, 0.5454], ["Ga", 0.0005, 0.3331, 0.5447], ["N", 0.0, 0.5, 0.5311], ["N", 0.1667, 0.8333, 0.5311], ["N", 0.0, 0.0, 0.5311], ["N", 0.1667, 0.3333, 0.5311], ["N", 0.3333, 0.6667, 0.5311], ["N", 0.3333, 0.1667, 0.5311], ["N", 0.5, 0.5, 0.5311], ["N", 0.6667, 0.8333, 0.5311], ["N", 0.5, 0.0, 0.5311], ["N", 0.6667, 0.3333, 0.5311], ["N", 0.8333, 0.6667, 0.5311], ["N", 0.8333, 0.1667, 0.5311], ["Ga", 0.0, 0.5, 0.4893], ["Ga", 0.1667, 0.8333, 0.4893], ["Ga", 0.0, 0.0, 0.4893], ["Ga", 0.1667, 0.3333, 0.4893], ["Ga", 0.3333, 0.6667, 0.4893], ["Ga", 0.3333, 0.1667, 0.4893], ["Ga", 0.5, 0.5, 0.4893], ["Ga", 0.6667, 0.8333, 0.4893], ["Ga", 0.5, 0.0, 0.4893], ["Ga", 0.6667, 0.3333, 0.4893], ["Ga", 0.8333, 0.6667, 0.4893], ["Ga", 0.8333, 0.1667, 0.4893], ["N", 0.1667, 0.6667, 0.4756], ["N", 0.3333, 1.0, 0.4756], ["N", 0.1667, 0.1667, 0.4756], ["N", 0.3333, 0.5, 0.4756], ["N", 0.5, 0.8333, 0.4756], ["N", 0.5, 0.3333, 0.4756], ["N", 0.6667, 0.6667, 0.4756], ["N", 0.8333, 1.0, 0.4756], ["N", 0.6667, 0.1667, 0.4756], ["N", 0.8333, 0.5, 0.4756], ["N", 0.0, 0.8333, 0.4756], ["N", 1.0, 0.3333, 0.4756], ["Ga", 0.1667, 0.6667, 0.4337], ["Ga", 0.3333, 1.0, 0.4337], ["Ga", 0.1667, 0.1667, 0.4337], ["Ga", 0.3333, 0.5, 0.4337], ["Ga", 0.5, 0.8333, 0.4337], ["Ga", 0.5, 0.3333, 0.4337], ["Ga", 0.6667, 0.6667, 0.4337], ["Ga", 0.8333, 1.0, 0.4337], ["Ga", 0.6667, 0.1667, 0.4337], ["Ga", 0.8333, 0.5, 0.4337], ["Ga", 0.0, 0.8333, 0.4337], ["Ga", 1.0, 0.3333, 0.4337], ["N", 0.0, 0.5, 0.42], ["N", 0.1667, 0.8333, 0.42], ["N", 0.0, 0.0, 0.42], ["N", 0.1667, 0.3333, 0.42], ["N", 0.3333, 0.6667, 0.42], ["N", 0.3333, 0.1667, 0.42], ["N", 0.5, 0.5, 0.42], ["N", 0.6667, 0.8333, 0.42], ["N", 0.5, 0.0, 0.42], ["N", 0.6667, 0.3333, 0.42], ["N", 0.8333, 0.6667, 0.42], ["N", 0.8333, 0.1667, 0.42], ["Ga", 0.0, 0.5, 0.3781], ["Ga", 0.1667, 0.8333, 0.3781], ["Ga", 0.0, 0.0, 0.3781], ["Ga", 0.1667, 0.3333, 0.3781], ["Ga", 0.3333, 0.6667, 0.3781], ["Ga", 0.3333, 0.1667, 0.3781], ["Ga", 0.5, 0.5, 0.3781], ["Ga", 0.6667, 0.8333, 0.3781], ["Ga", 0.5, 0.0, 0.3781], ["Ga", 0.6667, 0.3333, 0.3781], ["Ga", 0.8333, 0.6667, 0.3781], ["Ga", 0.8333, 0.1667, 0.3781], ["N", 0.1667, 0.6667, 0.3644], ["N", 0.3333, 1.0, 0.3644], ["N", 0.1667, 0.1667, 0.3644], ["N", 0.3333, 0.5, 0.3644], ["N", 0.5, 0.8333, 0.3644], ["N", 0.5, 0.3333, 0.3644], ["N", 0.6667, 0.6667, 0.3644], ["N", 0.8333, 1.0, 0.3644], ["N", 0.6667, 0.1667, 0.3644], ["N", 0.8333, 0.5, 0.3644], ["N", 0.0, 0.8333, 0.3644], ["N", 1.0, 0.3333, 0.3644], ["H", 0.3333, 1.0, 0.3426], ["H", 0.1667, 0.1667, 0.3426], ["H", 0.3333, 0.5, 0.3426], ["H", 0.5, 0.8333, 0.3426], ["H", 0.6667, 0.6667, 0.3426], ["H", 0.6667, 0.1667, 0.3426], ["H", 0.8333, 0.5, 0.3426], ["H", 0.0, 0.8333, 0.3426], ["H", 1.0, 0.3333, 0.3426], ["Ga", 0.0016, 0.5012, 0.9985], ["Ga", 0.1681, 0.838, 0.9978], ["Ga", 0.0058, 0.0087, 0.0007], ["Ga", 0.169, 0.3389, 0.9974], ["Ga", 0.3342, 0.6734, 0.0002], ["Ga", 0.3318, 0.1682, 0.0036], ["Ga", 0.4991, 0.5008, 0.0076], ["Ga", 0.6649, 0.8382, 0.0001], ["Ga", 0.497, 0.0075, 0.9974], ["Ga", 0.67, 0.3378, 0.0033], ["Ga", 0.8354, 0.6667, 0.001], ["Ga", 0.8304, 0.1683, 0.9989], ["N", 0.1644, 0.6694, 0.0127], ["N", 0.3314, 0.9999, 0.014], ["N", 0.1678, 0.1755, 0.015], ["N", 0.3335, 0.505, 0.0137], ["N", 0.4989, 0.8399, 0.0133], ["N", 0.501, 0.336, 0.0158], ["N", 0.6678, 0.6703, 0.0127], ["N", 0.8345, 0.0023, 0.0129], ["N", 0.6644, 0.1673, 0.0141], ["N", 0.8395, 0.5042, 0.0147], ["N", 0.0009, 0.8371, 0.0127], ["N", 0.0003, 0.3347, 0.012], ["Ga", 0.1655, 0.6672, 0.055], ["Ga", 0.3334, 0.9986, 0.0556], ["Ga", 0.1663, 0.1682, 0.0561], ["Ga", 0.3308, 0.5, 0.0562], ["Ga", 0.4995, 0.8348, 0.0552], ["Ga", 0.5002, 0.3323, 0.0575], ["Ga", 0.6688, 0.6691, 0.0563], ["Ga", 0.8341, 0.001, 0.0552], ["Ga", 0.666, 0.1653, 0.0556], ["Ga", 0.8353, 0.5007, 0.0561], ["Ga", 0.0016, 0.8346, 0.0551], ["Ga", 0.9999, 0.3334, 0.0546], ["N", 0.0, 0.5, 0.0693], ["N", 0.1667, 0.8333, 0.0693], ["N", 0.0, 0.0, 0.0693], ["N", 0.1667, 0.3333, 0.0693], ["N", 0.3333, 0.6667, 0.0693], ["N", 0.3333, 0.1667, 0.0693], ["N", 0.5, 0.5, 0.0693], ["N", 0.6667, 0.8333, 0.0693], ["N", 0.5, 0.0, 0.0693], ["N", 0.6667, 0.3333, 0.0693], ["N", 0.8333, 0.6667, 0.0693], ["N", 0.8333, 0.1667, 0.0693], ["Ga", 0.0, 0.5, 0.1112], ["Ga", 0.1667, 0.8333, 0.1112], ["Ga", 0.0, 0.0, 0.1112], ["Ga", 0.1667, 0.3333, 0.1112], ["Ga", 0.3333, 0.6667, 0.1112], ["Ga", 0.3333, 0.1667, 0.1112], ["Ga", 0.5, 0.5, 0.1112], ["Ga", 0.6667, 0.8333, 0.1112], ["Ga", 0.5, 0.0, 0.1112], ["Ga", 0.6667, 0.3333, 0.1112], ["Ga", 0.8333, 0.6667, 0.1112], ["Ga", 0.8333, 0.1667, 0.1112], ["N", 0.1667, 0.6667, 0.1249], ["N", 0.3333, 1.0, 0.1249], ["N", 0.1667, 0.1667, 0.1249], ["N", 0.3333, 0.5, 0.1249], ["N", 0.5, 0.8333, 0.1249], ["N", 0.5, 0.3333, 0.1249], ["N", 0.6667, 0.6667, 0.1249], ["N", 0.8333, 1.0, 0.1249], ["N", 0.6667, 0.1667, 0.1249], ["N", 0.8333, 0.5, 0.1249], ["N", 0.0, 0.8333, 0.1249], ["N", 1.0, 0.3333, 0.1249], ["Ga", 0.1667, 0.6667, 0.1667], ["Ga", 0.3333, 1.0, 0.1667], ["Ga", 0.1667, 0.1667, 0.1667], ["Ga", 0.3333, 0.5, 0.1667], ["Ga", 0.5, 0.8333, 0.1667], ["Ga", 0.5, 0.3333, 0.1667], ["Ga", 0.6667, 0.6667, 0.1667], ["Ga", 0.8333, 1.0, 0.1667], ["Ga", 0.6667, 0.1667, 0.1667], ["Ga", 0.8333, 0.5, 0.1667], ["Ga", 0.0, 0.8333, 0.1667], ["Ga", 1.0, 0.3333, 0.1667], ["N", 0.0, 0.5, 0.1804], ["N", 0.1667, 0.8333, 0.1804], ["N", 0.0, 0.0, 0.1804], ["N", 0.1667, 0.3333, 0.1804], ["N", 0.3333, 0.6667, 0.1804], ["N", 0.3333, 0.1667, 0.1804], ["N", 0.5, 0.5, 0.1804], ["N", 0.6667, 0.8333, 0.1804], ["N", 0.5, 0.0, 0.1804], ["N", 0.6667, 0.3333, 0.1804], ["N", 0.8333, 0.6667, 0.1804], ["N", 0.8333, 0.1667, 0.1804], ["Ga", 0.0, 0.5, 0.2223], ["Ga", 0.1667, 0.8333, 0.2223], ["Ga", 0.0, 0.0, 0.2223], ["Ga", 0.1667, 0.3333, 0.2223], ["Ga", 0.3333, 0.6667, 0.2223], ["Ga", 0.3333, 0.1667, 0.2223], ["Ga", 0.5, 0.5, 0.2223], ["Ga", 0.6667, 0.8333, 0.2223], ["Ga", 0.5, 0.0, 0.2223], ["Ga", 0.6667, 0.3333, 0.2223], ["Ga", 0.8333, 0.6667, 0.2223], ["Ga", 0.8333, 0.1667, 0.2223], ["N", 0.1667, 0.6667, 0.236], ["N", 0.3333, 1.0, 0.236], ["N", 0.1667, 0.1667, 0.236], ["N", 0.3333, 0.5, 0.236], ["N", 0.5, 0.8333, 0.236], ["N", 0.5, 0.3333, 0.236], ["N", 0.6667, 0.6667, 0.236], ["N", 0.8333, 1.0, 0.236], ["N", 0.6667, 0.1667, 0.236], ["N", 0.8333, 0.5, 0.236], ["N", 0.0, 0.8333, 0.236], ["N", 1.0, 0.3333, 0.236], ["H", 0.3333, 1.0, 0.2578], ["H", 0.1667, 0.1667, 0.2578], ["H", 0.3333, 0.5, 0.2578], ["H", 0.5, 0.8333, 0.2578], ["H", 0.6667, 0.6667, 0.2578], ["H", 0.6667, 0.1667, 0.2578], ["H", 0.8333, 0.5, 0.2578], ["H", 0.0, 0.8333, 0.2578], ["H", 1.0, 0.3333, 0.2578], ["O", 0.6761, 0.3683, 0.9652], ["O", 0.0017, 0.4605, 0.6399], ["Ta", 0.5771, 0.2156, 0.835], ["O", 0.6419, 0.1164, 0.6959], ["N", 0.1464, 0.4415, 0.75], ["Zn", 0.2634, 0.5096, 0.8026], ["Ta", 0.3379, 0.5284, 0.7366], ["O", 0.9196, 0.6181, 0.9083], ["O", 0.562, 0.2734, 0.7283], ["O", 0.6997, 0.8738, 0.7523], ["Ta", 0.2912, 0.1733, 0.8814], ["N", 0.2352, 0.3109, 0.8004], ["O", 0.8686, 0.5826, 0.7925], ["O", 0.6907, 0.3649, 0.9141], ["Ta", 0.9708, 0.2749, 0.6595], ["Zn", 0.066, 0.6625, 0.8796], ["Ta", 0.2009, 0.1983, 0.9419], ["Ta", 0.1212, 0.9501, 0.7428], ["O", 0.0535, 0.0346, 0.9619], ["O", 0.806, 0.1893, 0.6376], ["O", 0.9409, 0.3309, 0.6946], ["O", 0.7561, 0.9099, 0.86], ["O", 0.9835, 0.8959, 0.8659], ["O", 0.6415, 0.847, 0.961], ["O", 0.8964, 0.8081, 0.7397], ["O", 0.0728, 0.4925, 0.8035], ["Ta", 0.8325, 0.8862, 0.6661], ["N", 0.7499, 0.6927, 0.6864], ["Zn", 0.5182, 0.2218, 0.9427], ["O", 0.4626, 0.1666, 0.8022], ["O", 0.5715, 0.5523, 0.8712], ["N", 0.4861, 0.2609, 0.8622], ["Zn", 0.6131, 0.4201, 0.8856], ["O", 0.5162, 0.7023, 0.7226], ["Ta", 0.5615, 0.1639, 0.6645], ["N", 0.8257, 0.6082, 0.6401], ["O", 0.3643, 0.5598, 0.9106], ["O", 0.8489, 0.656, 0.9613], ["O", 0.0067, 0.9439, 0.643], ["O", 0.2242, 0.0585, 0.8459], ["O", 0.7135, 0.2671, 0.7647], ["Ta", 0.128, 0.2703, 0.7671], ["O", 0.7551, 0.3683, 0.8307], ["Zn", 0.2855, 0.17, 0.804], ["Ta", 0.6665, 0.5071, 0.6644], ["Ta", 0.3187, 0.8807, 0.9263], ["N", 0.0665, 0.0893, 0.7484], ["O", 0.7601, 0.0328, 0.904], ["N", 0.1981, 0.6886, 0.9107], ["O", 0.5053, 0.9517, 0.7527], ["Zn", 0.505, 0.1264, 0.7633], ["O", 0.2516, 0.5163, 0.8457], ["O", 0.9883, 0.4538, 0.8595], ["Zn", 0.9942, 0.8396, 0.9429], ["Zn", 0.8762, 0.0421, 0.7517], ["O", 0.7414, 0.9093, 0.6996], ["O", 0.4004, 0.6388, 0.7754], ["O", 0.5001, 0.0075, 0.64], ["O", 0.6662, 0.9588, 0.8101], ["Ta", 0.2002, 0.5377, 0.9315], ["O", 0.9101, 0.9044, 0.8134], ["N", 0.1138, 0.1256, 0.9036], ["O", 0.8731, 0.8678, 0.9187], ["O", 0.3149, 0.0824, 0.7425], ["Ta", 0.2954, 0.7801, 0.6667], ["Zn", 0.9672, 0.591, 0.6606], ["Ta", 0.6474, 0.9911, 0.94], ["Ta", 0.5991, 0.9272, 0.8741], ["O", 0.9364, 0.0933, 0.6701], ["N", 0.4895, 0.0196, 0.9559], ["N", 0.3914, 0.114, 0.6826], ["O", 0.2091, 0.8603, 0.6433], ["O", 0.2952, 0.0001, 0.9025], ["N", 0.1871, 0.3516, 0.9565], ["O", 0.4365, 0.8624, 0.6942], ["Ta", 0.9521, 0.5253, 0.8223], ["O", 0.4769, 0.7446, 0.8602], ["O", 0.6865, 0.5723, 0.7456], ["O", 0.3429, 0.1853, 0.9649], ["O", 0.7083, 0.3745, 0.6838], ["O", 0.4912, 0.425, 0.6922], ["O", 0.3831, 0.2681, 0.9166], ["Ta", 0.7531, 0.2924, 0.7265], ["O", 0.1561, 0.3335, 0.6417], ["N", 0.3345, 0.3564, 0.7437], ["O", 0.1095, 0.9304, 0.7012], ["O", 0.5812, 0.0641, 0.8539], ["Ta", 0.8519, 0.0347, 0.8206], ["N", 0.9593, 0.1659, 0.853], ["Ta", 0.2025, 0.0599, 0.6684], ["O", 0.3366, 0.6805, 0.6408], ["Ta", 0.4081, 0.5551, 0.8724], ["O", 0.7904, 0.1442, 0.9603], ["O", 0.0844, 0.7627, 0.7535], ["O", 0.2832, 0.1525, 0.6345], ["Ta", 0.6047, 0.9478, 0.7204], ["O", 0.7776, 0.1234, 0.7333], ["O", 0.6014, 0.3094, 0.6364], ["Ta", 0.3949, 0.2654, 0.7159], ["Zn", 0.5442, 0.8276, 0.7815], ["O", 0.0842, 0.3821, 0.9038], ["O", 0.2774, 0.3394, 0.8696], ["O", 0.2762, 0.5159, 0.6975], ["Ta", 0.889, 0.627, 0.7535], ["O", 0.1719, 0.8503, 0.9573], ["N", 0.4923, 0.894, 0.9087], ["O", 0.9937, 0.4909, 0.9563], ["O", 0.1567, 0.9652, 0.7927], ["Ta", 0.7014, 0.7247, 0.7252], ["Ta", 0.8377, 0.5017, 0.9388], ["Ta", 0.0679, 0.8916, 0.829], ["O", 0.224, 0.2125, 0.6893], ["Ta", 0.0852, 0.353, 0.8646], ["O", 0.3066, 0.6623, 0.9613], ["Ta", 0.9198, 0.9888, 0.8891], ["Zn", 0.0742, 0.501, 0.7167], ["N", 0.8985, 0.4912, 0.7312], ["Zn", 0.3348, 0.4398, 0.6663], ["O", 0.9377, 0.1605, 0.7896], ["O", 0.1291, 0.6576, 0.6858], ["O", 0.5108, 0.5043, 0.641], ["O", 0.7046, 0.8488, 0.6386], ["N", 0.0521, 0.7138, 0.8392]]}, "structure_after_r2scan": {"lattice_angstrom": [[9.567, 5.524, 0.0], [-9.567, 5.524, 0.0], [0.0, 0.0, 46.731]], "sites_fractional": [["Ga", 0.9997, 0.4909, 0.6007], ["Ga", 0.1721, 0.8267, 0.603], ["Ga", 0.0034, 0.9935, 0.601], ["Ga", 0.1658, 0.3292, 0.5997], ["Ga", 0.334, 0.6628, 0.6012], ["Ga", 0.3293, 0.1629, 0.5981], ["Ga", 0.5025, 0.4977, 0.6011], ["Ga", 0.6699, 0.832, 0.5998], ["Ga", 0.5003, 0.0027, 0.602], ["Ga", 0.6626, 0.3311, 0.5994], ["Ga", 0.8366, 0.66, 0.601], ["Ga", 0.8304, 0.1629, 0.5989], ["N", 0.1669, 0.6598, 0.5871], ["N", 0.3318, 0.9949, 0.587], ["N", 0.1613, 0.1624, 0.5855], ["N", 0.3353, 0.4972, 0.5874], ["N", 0.5014, 0.834, 0.5884], ["N", 0.4956, 0.3312, 0.5856], ["N", 0.6694, 0.6643, 0.5872], ["N", 0.8372, 0.9982, 0.5868], ["N", 0.6651, 0.1648, 0.5864], ["N", 0.834, 0.4924, 0.5862], ["N", 0.005, 0.8277, 0.5877], ["N", 0.9994, 0.3274, 0.5859], ["Ga", 0.1665, 0.6659, 0.5454], ["Ga", 0.3327, 0.9983, 0.5452], ["Ga", 0.1652, 0.1661, 0.5444], ["Ga", 0.3338, 0.4997, 0.5453], ["Ga", 0.5, 0.8338, 0.5457], ["Ga", 0.4993, 0.3335, 0.5444], ["Ga", 0.6671, 0.666, 0.5452], ["Ga", 0.8347, 0.0001, 0.545], ["Ga", 0.666, 0.1664, 0.5448], ["Ga", 0.8337, 0.499, 0.5449], ["Ga", 0.0012, 0.8325, 0.5456], ["Ga", 0.0001, 0.3331, 0.5446], ["N", 0.0, 0.5, 0.5311], ["N", 0.1667, 0.8333, 0.5311], ["N", 0.0, 0.0, 0.5311], ["N", 0.1667, 0.3333, 0.5311], ["N", 0.3333, 0.6667, 0.5311], ["N", 0.3333, 0.1667, 0.5311], ["N", 0.5, 0.5, 0.5311], ["N", 0.6667, 0.8333, 0.5311], ["N", 0.5, 0.0, 0.5311], ["N", 0.6667, 0.3333, 0.5311], ["N", 0.8333, 0.6667, 0.5311], ["N", 0.8333, 0.1667, 0.5311], ["Ga", 0.0, 0.5, 0.4893], ["Ga", 0.1667, 0.8333, 0.4893], ["Ga", 0.0, 0.0, 0.4893], ["Ga", 0.1667, 0.3333, 0.4893], ["Ga", 0.3333, 0.6667, 0.4893], ["Ga", 0.3333, 0.1667, 0.4893], ["Ga", 0.5, 0.5, 0.4893], ["Ga", 0.6667, 0.8333, 0.4893], ["Ga", 0.5, 0.0, 0.4893], ["Ga", 0.6667, 0.3333, 0.4893], ["Ga", 0.8333, 0.6667, 0.4893], ["Ga", 0.8333, 0.1667, 0.4893], ["N", 0.1667, 0.6667, 0.4756], ["N", 0.3333, 1.0, 0.4756], ["N", 0.1667, 0.1667, 0.4756], ["N", 0.3333, 0.5, 0.4756], ["N", 0.5, 0.8333, 0.4756], ["N", 0.5, 0.3333, 0.4756], ["N", 0.6667, 0.6667, 0.4756], ["N", 0.8333, 1.0, 0.4756], ["N", 0.6667, 0.1667, 0.4756], ["N", 0.8333, 0.5, 0.4756], ["N", 0.0, 0.8333, 0.4756], ["N", 1.0, 0.3333, 0.4756], ["Ga", 0.1667, 0.6667, 0.4337], ["Ga", 0.3333, 1.0, 0.4337], ["Ga", 0.1667, 0.1667, 0.4337], ["Ga", 0.3333, 0.5, 0.4337], ["Ga", 0.5, 0.8333, 0.4337], ["Ga", 0.5, 0.3333, 0.4337], ["Ga", 0.6667, 0.6667, 0.4337], ["Ga", 0.8333, 1.0, 0.4337], ["Ga", 0.6667, 0.1667, 0.4337], ["Ga", 0.8333, 0.5, 0.4337], ["Ga", 0.0, 0.8333, 0.4337], ["Ga", 1.0, 0.3333, 0.4337], ["N", 0.0, 0.5, 0.42], ["N", 0.1667, 0.8333, 0.42], ["N", 0.0, 0.0, 0.42], ["N", 0.1667, 0.3333, 0.42], ["N", 0.3333, 0.6667, 0.42], ["N", 0.3333, 0.1667, 0.42], ["N", 0.5, 0.5, 0.42], ["N", 0.6667, 0.8333, 0.42], ["N", 0.5, 0.0, 0.42], ["N", 0.6667, 0.3333, 0.42], ["N", 0.8333, 0.6667, 0.42], ["N", 0.8333, 0.1667, 0.42], ["Ga", 0.0, 0.5, 0.3781], ["Ga", 0.1667, 0.8333, 0.3781], ["Ga", 0.0, 0.0, 0.3781], ["Ga", 0.1667, 0.3333, 0.3781], ["Ga", 0.3333, 0.6667, 0.3781], ["Ga", 0.3333, 0.1667, 0.3781], ["Ga", 0.5, 0.5, 0.3781], ["Ga", 0.6667, 0.8333, 0.3781], ["Ga", 0.5, 0.0, 0.3781], ["Ga", 0.6667, 0.3333, 0.3781], ["Ga", 0.8333, 0.6667, 0.3781], ["Ga", 0.8333, 0.1667, 0.3781], ["N", 0.1667, 0.6667, 0.3644], ["N", 0.3333, 1.0, 0.3644], ["N", 0.1667, 0.1667, 0.3644], ["N", 0.3333, 0.5, 0.3644], ["N", 0.5, 0.8333, 0.3644], ["N", 0.5, 0.3333, 0.3644], ["N", 0.6667, 0.6667, 0.3644], ["N", 0.8333, 1.0, 0.3644], ["N", 0.6667, 0.1667, 0.3644], ["N", 0.8333, 0.5, 0.3644], ["N", 0.0, 0.8333, 0.3644], ["N", 1.0, 0.3333, 0.3644], ["H", 0.3333, 1.0, 0.3426], ["H", 0.1667, 0.1667, 0.3426], ["H", 0.3333, 0.5, 0.3426], ["H", 0.5, 0.8333, 0.3426], ["H", 0.6667, 0.6667, 0.3426], ["H", 0.6667, 0.1667, 0.3426], ["H", 0.8333, 0.5, 0.3426], ["H", 0.0, 0.8333, 0.3426], ["H", 1.0, 0.3333, 0.3426], ["Ga", 0.0024, 0.5024, 0.998], ["Ga", 0.1684, 0.8386, 0.9972], ["Ga", 0.0053, 0.0073, 0.0001], ["Ga", 0.1686, 0.3383, 0.9973], ["Ga", 0.3341, 0.6734, 0.0003], ["Ga", 0.3306, 0.1678, 0.0043], ["Ga", 0.499, 0.5016, 0.0068], ["Ga", 0.6645, 0.8389, 0.9997], ["Ga", 0.497, 0.0076, 0.9974], ["Ga", 0.6703, 0.3394, 0.0009], ["Ga", 0.8348, 0.6683, 0.0008], ["Ga", 0.8305, 0.1692, 0.9987], ["N", 0.1644, 0.67, 0.0128], ["N", 0.3313, 0.9998, 0.0142], ["N", 0.1661, 0.1744, 0.0152], ["N", 0.3334, 0.5048, 0.0138], ["N", 0.4991, 0.8402, 0.0135], ["N", 0.5026, 0.3374, 0.0153], ["N", 0.6672, 0.6713, 0.0131], ["N", 0.8349, 0.0029, 0.0128], ["N", 0.665, 0.17, 0.0137], ["N", 0.8385, 0.5039, 0.0141], ["N", 0.0016, 0.8373, 0.0129], ["N", 0.0004, 0.3357, 0.0121], ["Ga", 0.1653, 0.6672, 0.0547], ["Ga", 0.3332, 0.9982, 0.0555], ["Ga", 0.1656, 0.1679, 0.056], ["Ga", 0.3309, 0.5, 0.056], ["Ga", 0.4996, 0.8349, 0.055], ["Ga", 0.5009, 0.3328, 0.0569], ["Ga", 0.6685, 0.6692, 0.056], ["Ga", 0.8341, 0.0011, 0.0549], ["Ga", 0.6659, 0.1661, 0.0551], ["Ga", 0.8349, 0.5002, 0.0555], ["Ga", 0.0017, 0.8346, 0.0549], ["Ga", 0.9998, 0.3336, 0.0544], ["N", 0.0, 0.5, 0.0693], ["N", 0.1667, 0.8333, 0.0693], ["N", 0.0, 0.0, 0.0693], ["N", 0.1667, 0.3333, 0.0693], ["N", 0.3333, 0.6667, 0.0693], ["N", 0.3333, 0.1667, 0.0693], ["N", 0.5, 0.5, 0.0693], ["N", 0.6667, 0.8333, 0.0693], ["N", 0.5, 0.0, 0.0693], ["N", 0.6667, 0.3333, 0.0693], ["N", 0.8333, 0.6667, 0.0693], ["N", 0.8333, 0.1667, 0.0693], ["Ga", 0.0, 0.5, 0.1112], ["Ga", 0.1667, 0.8333, 0.1112], ["Ga", 0.0, 0.0, 0.1112], ["Ga", 0.1667, 0.3333, 0.1112], ["Ga", 0.3333, 0.6667, 0.1112], ["Ga", 0.3333, 0.1667, 0.1112], ["Ga", 0.5, 0.5, 0.1112], ["Ga", 0.6667, 0.8333, 0.1112], ["Ga", 0.5, 0.0, 0.1112], ["Ga", 0.6667, 0.3333, 0.1112], ["Ga", 0.8333, 0.6667, 0.1112], ["Ga", 0.8333, 0.1667, 0.1112], ["N", 0.1667, 0.6667, 0.1249], ["N", 0.3333, 1.0, 0.1249], ["N", 0.1667, 0.1667, 0.1249], ["N", 0.3333, 0.5, 0.1249], ["N", 0.5, 0.8333, 0.1249], ["N", 0.5, 0.3333, 0.1249], ["N", 0.6667, 0.6667, 0.1249], ["N", 0.8333, 1.0, 0.1249], ["N", 0.6667, 0.1667, 0.1249], ["N", 0.8333, 0.5, 0.1249], ["N", 0.0, 0.8333, 0.1249], ["N", 1.0, 0.3333, 0.1249], ["Ga", 0.1667, 0.6667, 0.1667], ["Ga", 0.3333, 1.0, 0.1667], ["Ga", 0.1667, 0.1667, 0.1667], ["Ga", 0.3333, 0.5, 0.1667], ["Ga", 0.5, 0.8333, 0.1667], ["Ga", 0.5, 0.3333, 0.1667], ["Ga", 0.6667, 0.6667, 0.1667], ["Ga", 0.8333, 1.0, 0.1667], ["Ga", 0.6667, 0.1667, 0.1667], ["Ga", 0.8333, 0.5, 0.1667], ["Ga", 0.0, 0.8333, 0.1667], ["Ga", 1.0, 0.3333, 0.1667], ["N", 0.0, 0.5, 0.1804], ["N", 0.1667, 0.8333, 0.1804], ["N", 0.0, 0.0, 0.1804], ["N", 0.1667, 0.3333, 0.1804], ["N", 0.3333, 0.6667, 0.1804], ["N", 0.3333, 0.1667, 0.1804], ["N", 0.5, 0.5, 0.1804], ["N", 0.6667, 0.8333, 0.1804], ["N", 0.5, 0.0, 0.1804], ["N", 0.6667, 0.3333, 0.1804], ["N", 0.8333, 0.6667, 0.1804], ["N", 0.8333, 0.1667, 0.1804], ["Ga", 0.0, 0.5, 0.2223], ["Ga", 0.1667, 0.8333, 0.2223], ["Ga", 0.0, 0.0, 0.2223], ["Ga", 0.1667, 0.3333, 0.2223], ["Ga", 0.3333, 0.6667, 0.2223], ["Ga", 0.3333, 0.1667, 0.2223], ["Ga", 0.5, 0.5, 0.2223], ["Ga", 0.6667, 0.8333, 0.2223], ["Ga", 0.5, 0.0, 0.2223], ["Ga", 0.6667, 0.3333, 0.2223], ["Ga", 0.8333, 0.6667, 0.2223], ["Ga", 0.8333, 0.1667, 0.2223], ["N", 0.1667, 0.6667, 0.236], ["N", 0.3333, 1.0, 0.236], ["N", 0.1667, 0.1667, 0.236], ["N", 0.3333, 0.5, 0.236], ["N", 0.5, 0.8333, 0.236], ["N", 0.5, 0.3333, 0.236], ["N", 0.6667, 0.6667, 0.236], ["N", 0.8333, 1.0, 0.236], ["N", 0.6667, 0.1667, 0.236], ["N", 0.8333, 0.5, 0.236], ["N", 0.0, 0.8333, 0.236], ["N", 1.0, 0.3333, 0.236], ["H", 0.3333, 1.0, 0.2578], ["H", 0.1667, 0.1667, 0.2578], ["H", 0.3333, 0.5, 0.2578], ["H", 0.5, 0.8333, 0.2578], ["H", 0.6667, 0.6667, 0.2578], ["H", 0.6667, 0.1667, 0.2578], ["H", 0.8333, 0.5, 0.2578], ["H", 0.0, 0.8333, 0.2578], ["H", 1.0, 0.3333, 0.2578], ["O", 0.6745, 0.3678, 0.9622], ["O", 0.0052, 0.4648, 0.6403], ["Ta", 0.5783, 0.2228, 0.8333], ["O", 0.6109, 0.1258, 0.6999], ["N", 0.1385, 0.4565, 0.7473], ["Zn", 0.2677, 0.5198, 0.8037], ["Ta", 0.3306, 0.5522, 0.7364], ["O", 0.9483, 0.6634, 0.913], ["O", 0.5628, 0.303, 0.7323], ["O", 0.6977, 0.8816, 0.7502], ["Ta", 0.2975, 0.1782, 0.881], ["N", 0.23, 0.3212, 0.7996], ["O", 0.8867, 0.6193, 0.7946], ["O", 0.7352, 0.3999, 0.9087], ["Ta", 0.9789, 0.2902, 0.6606], ["Zn", 0.0742, 0.6763, 0.8806], ["Ta", 0.1987, 0.1945, 0.9419], ["Ta", 0.1222, 0.9718, 0.7388], ["O", 0.0533, 0.0303, 0.9615], ["O", 0.8234, 0.1762, 0.6389], ["O", 0.9322, 0.3391, 0.6946], ["O", 0.7578, 0.9259, 0.8593], ["O", 0.977, 0.9014, 0.8659], ["O", 0.6418, 0.8474, 0.9608], ["O", 0.8936, 0.8245, 0.7358], ["O", 0.0772, 0.5071, 0.803], ["Ta", 0.837, 0.9005, 0.6667], ["N", 0.7678, 0.7164, 0.6848], ["Zn", 0.5058, 0.2109, 0.9444], ["O", 0.4525, 0.1727, 0.8029], ["O", 0.5771, 0.5589, 0.8704], ["N", 0.4886, 0.2643, 0.8622], ["Zn", 0.6259, 0.428, 0.8828], ["O", 0.5133, 0.7269, 0.7211], ["Ta", 0.5442, 0.1841, 0.6673], ["N", 0.8298, 0.6173, 0.6398], ["O", 0.3726, 0.5587, 0.9119], ["O", 0.8395, 0.6579, 0.9617], ["O", 0.0033, 0.9625, 0.6411], ["O", 0.2202, 0.0625, 0.847], ["O", 0.6887, 0.2483, 0.7682], ["Ta", 0.1255, 0.2862, 0.7662], ["O", 0.7558, 0.3808, 0.8296], ["Zn", 0.2749, 0.1762, 0.8038], ["Ta", 0.6731, 0.5221, 0.6643], ["Ta", 0.3188, 0.8798, 0.926], ["N", 0.0668, 0.1081, 0.7469], ["O", 0.7572, 0.0442, 0.9032], ["N", 0.2046, 0.6872, 0.9105], ["O", 0.4926, 0.9502, 0.7522], ["Zn", 0.4782, 0.1184, 0.7638], ["O", 0.2577, 0.5215, 0.8461], ["O", 0.9918, 0.4592, 0.859], ["Zn", 0.9881, 0.8336, 0.939], ["Zn", 0.8732, 0.051, 0.7505], ["O", 0.7379, 0.9283, 0.6971], ["O", 0.3951, 0.6484, 0.7744], ["O", 0.4986, 0.0404, 0.6405], ["O", 0.6656, 0.9628, 0.8088], ["Ta", 0.2077, 0.5367, 0.9313], ["O", 0.9077, 0.9106, 0.8126], ["N", 0.1167, 0.1306, 0.9035], ["O", 0.8656, 0.8827, 0.9192], ["O", 0.3124, 0.1, 0.7425], ["Ta", 0.2825, 0.728, 0.6715], ["Zn", 0.9896, 0.6287, 0.6577], ["Ta", 0.6506, 0.9933, 0.9399], ["Ta", 0.5983, 0.9357, 0.8734], ["O", 0.9884, 0.1213, 0.6752], ["N", 0.4917, 0.0206, 0.9561], ["N", 0.385, 0.173, 0.6845], ["O", 0.1928, 0.7904, 0.6417], ["O", 0.29, 0.9957, 0.9023], ["N", 0.1863, 0.3489, 0.9568], ["O", 0.4276, 0.8695, 0.6918], ["Ta", 0.9555, 0.5365, 0.8226], ["O", 0.4797, 0.7501, 0.8613], ["O", 0.6885, 0.6008, 0.75], ["O", 0.3389, 0.1831, 0.966], ["O", 0.6947, 0.3826, 0.6851], ["O", 0.5344, 0.4999, 0.7003], ["O", 0.3867, 0.2613, 0.9177], ["Ta", 0.7357, 0.2928, 0.7309], ["O", 0.1566, 0.3321, 0.6399], ["N", 0.3294, 0.383, 0.7437], ["O", 0.1157, 0.9769, 0.6971], ["O", 0.5783, 0.068, 0.8519], ["Ta", 0.8511, 0.041, 0.8197], ["N", 0.9649, 0.1748, 0.8523], ["Ta", 0.1818, 0.1259, 0.6692], ["O", 0.3435, 0.6519, 0.6408], ["Ta", 0.4136, 0.5593, 0.873], ["O", 0.7925, 0.1465, 0.9604], ["O", 0.0837, 0.7845, 0.7499], ["O", 0.2756, 0.1456, 0.6352], ["Ta", 0.5941, 0.9527, 0.7198], ["O", 0.7693, 0.1288, 0.7324], ["O", 0.6107, 0.3276, 0.637], ["Ta", 0.4175, 0.3185, 0.7155], ["Zn", 0.5462, 0.8372, 0.78], ["O", 0.0861, 0.3857, 0.9044], ["O", 0.284, 0.3451, 0.8705], ["O", 0.2865, 0.5725, 0.6935], ["Ta", 0.8883, 0.6507, 0.755], ["O", 0.176, 0.8506, 0.9574], ["N", 0.4952, 0.9016, 0.9091], ["O", 0.996, 0.495, 0.9565], ["O", 0.1559, 0.9723, 0.7942], ["Ta", 0.693, 0.7286, 0.7232], ["Ta", 0.8467, 0.5141, 0.9382], ["Ta", 0.0643, 0.8957, 0.8294], ["O", 0.2576, 0.3037, 0.6874], ["Ta", 0.0888, 0.3599, 0.8647], ["O", 0.309, 0.6599, 0.9618], ["Ta", 0.9203, 0.0006, 0.8888], ["Zn", 0.0429, 0.5102, 0.7196], ["N", 0.8733, 0.4928, 0.7364], ["Zn", 0.3375, 0.4786, 0.6618], ["O", 0.9353, 0.1691, 0.789], ["O", 0.1068, 0.6593, 0.6907], ["O", 0.5133, 0.5073, 0.6417], ["O", 0.7075, 0.8549, 0.6387], ["N", 0.0556, 0.7218, 0.8412]]}, "definitions": "The barrier for holes is the channel's valence edge less the insulator's, and that for electrons is the insulator's conduction edge less the channel's. By our own rule, the glass's valence edge passes over one filled level for every 20 anions, which in oxides usually puts it 0.2 to 0.7 eV under the highest, and with nitrogen can put it further. Its conduction edge passes over up to as many empty levels that are spread over fewer than ten atoms.", "run_times": ["r²SCAN and HSE06 on the channel's crystal (4 atoms): 11 s on 16 vCPUs (Intel Xeon).", "melt, quench and vibrations of the glass with PET-MAD, 6 runs (106 atoms): 2,419 to 3,362 s each on 4 vCPUs (AMD EPYC).", "r²SCAN relaxation of the glass in the DFT code, 6 runs (106 atoms): 447 to 1,446 s each on 16 vCPUs (Intel Xeon).", "levels of the glass in the DFT code, once with HSE06 and twice with dielectric-dependent PBE0, 6 runs (106 atoms): 379 to 686 s each on 16 vCPUs (Intel Xeon).", "melt and quench of the insulator on the channel with PET-MAD, 10 runs (291 atoms): 920 to 1,784 s each on 16 vCPUs (AMD EPYC, Intel Xeon).", "r²SCAN relaxation of the stack in the DFT code, 10 runs (381 atoms): 364 to 1,590 s each on 16 vCPUs (Intel Xeon)."]}